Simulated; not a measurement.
{"formula": "LaFeCoGe2", "space_group": "I-4m2", "property": "electric field gradients and quadrupole couplings", "method": {"name": "r²SCAN", "program": "dft", "known_error": "In our tests on 74 crystals, none a known magnet or with a U, 83 quadrupole couplings lay typically 10% from the measured ones, but small ones can be far off, and in four salts with nearly degenerate d orbitals Fe's Mössbauer splittings were mostly 1.6 to 3 times too large."}, "notes": ["The gradients are for atoms at rest. Vzz is the tensor's principal value of largest size. A coupling is the size of eQVzz/h, for the isotope's tabulated quadrupole moment Q (Stone, IAEA, INDC(NDS)-0833, 2021).", "The gradients are those of the magnetic state, whose order, uneven filling of the orbitals or slight distortion can give a site a gradient or an asymmetry that the structure's symmetry forbids. Where it makes a site's atoms differ, the largest is given. An NQR line leaves out the hyperfine field of that order, which would split it.", "The remaining notes are on the crystal's structure and ground state.", "r²SCAN puts the magnetic metals Cr, Fe and Co too low in energy beside many of their compounds, so one that has been made can seem unstable, most of all where that element is among its competing phases.", "r²SCAN can give a metal moments that are too large, or that the real one lacks, and can choose the wrong order."], "caution": "Some of these results are doubtful; see the notes after them.", "structure": {"cell": {"a": 4.151, "c": 10.388}, "sites": [["La", "2a", 0, 0, 0], ["Fe", "2c", 0, 0.5, 0.25], ["Co", "2d", 0, 0.5, 0.75], ["Ge", "4e", 0, 0, 0.3682]], "relaxed_in": "r²SCAN", "starting_structure": "a calculated one from the Alexandria database"}, "values": {"sites": {"La": {"Vzz_1e21_V_per_m2": -4.84, "asymmetry": 0.07, "isotope": "139La", "quadrupole_coupling_size_MHz": 24.1, "highest_NQR_line_MHz": 5.17}, "Fe": {"Vzz_1e21_V_per_m2": 2.37, "asymmetry": 0.01}, "Co": {"Vzz_1e21_V_per_m2": -0.3, "asymmetry": 0.03, "Vzz_axis": "along c", "isotope": "59Co", "quadrupole_coupling_size_MHz": 3.03, "highest_NQR_line_MHz": 0.649}, "Ge": {"Vzz_1e21_V_per_m2": 10.3, "asymmetry": 0.32, "isotope": "73Ge", "quadrupole_coupling_size_MHz": 48.8, "highest_NQR_line_MHz": 8.07}}}, "ground_state": {"method": "r²SCAN", "program": "dft", "energy_above_hull_meV_per_atom": 79, "magnetic_order": "antiferromagnetic"}, "notes_on_the_results": {"notes": ["By Löwdin's projections, Co's d orbitals hold 7.83 electrons, and dxy + dx²−y² − (dxz + dyz)/2 − dz² is −0.05, with z along the axis of Vzz. These counts move charge from anions to cations, so they compare only between sites with like neighbours, and to about 0.03 electron. A positive imbalance makes Vzz more positive, but uneven p orbitals, which aren't counted, often outweigh it.", "At La, Fe and Ge, a coarser mesh of k-points may change the gradient by up to a quarter, or by 0.04 × 10²¹ V/m² where it is small.", "The remaining notes are on the crystal's structure and ground state.", "In its magnetic order, a distortion strains the crystal by up to 0.8%, which is averaged out in the structure that is given."]}, "run_times": {"this_property": ["r²SCAN single point with electric field gradients, 2 runs (10 atoms, spin-polarised): 1.9 min (1,024 k-points) and 4.7 min (2,352 k-points) on 16 vCPUs (AMD EPYC).", "r²SCAN single point (10 atoms, 560 k-points, spin-polarised): 54 s on 16 vCPUs (AMD EPYC).", "Together these used 2.0 vCPU-hours."]}}